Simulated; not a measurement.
{"formula": "GaNb3O9", "space_group": "Pmc2_1", "property": "surface energy and band edges", "of": {"face": "(2 1 0)", "termination": "O, with 2 O at 0.65 Å and 2 O at 1.19 Å beneath it as cut"}, "method": {"name": "r²SCAN on a slab", "program": "dft"}, "notes": ["The cut isn't flat, but goes round some atoms.", "The cut breaks 12.3 Nb–O (1.96 to 2.28 Å) bonds per nm², for the two new faces together.", "The slab is bare and stoichiometric. A learned potential (PET-OMat) chose its cut and starting positions, from which r²SCAN relaxed it.", "The remaining notes are on the crystal's structure and ground state.", "In a wide-gap oxide of Ti, V, Nb, Ta, Mo or W, the gap in r²SCAN is typically 0 to 15% below the measured edge of absorption, by our tests."], "caution": "Some of these results are doubtful; see the notes after them.", "structure": {"cell": {"a": 8.649, "b": 4.851, "c": 7.482}, "sites": [["Ga", "2a", 0, 0.0274, 0], ["Nb", "2b", 0.5, 0.0114, 0.1856], ["Nb", "4c", 0.1914, 0.488, 0.7612], ["O", "2a", 0, 0.2435, 0.3108], ["O", "2a", 0, 0.2571, 0.6676], ["O", "2b", 0.5, 0.1556, 0.9682], ["O", "4c", 0.1582, 0.3023, 0.9905], ["O", "4c", 0.3234, 0.2374, 0.6535], ["O", "4c", 0.3394, 0.2557, 0.3012]], "relaxed_in": "r²SCAN", "starting_structure": "a calculated one from the Open Quantum Materials Database", "slab": {"atoms": 104, "thickness_A": 12.9, "surface_cell": {"a": 7.48, "b": 13.0, "gamma": 90.0}}}, "values": {"surface_energy_J_per_m2": null, "ionisation_energy_eV": null, "electron_affinity_eV": null}, "ground_state": {"method": "r²SCAN", "program": "dft", "energy_above_hull_meV_per_atom": 90, "magnetic_order": "none"}, "notes_on_the_results": {"notes": ["More than 3.5 Å below the face, neighbouring atoms move 0.8 Å against each other as the slab relaxes, so it may no longer be a piece of this crystal. So its figures are unreliable, and none is given as a value.", "The remaining notes are on the crystal's structure and ground state.", "The crystal's relaxation began in space group P2_1 with 26 atoms in the primitive cell, and ended within 0.03 Å of the higher symmetry of space group Pmc2_1."], "on_the_method": {"known_error": "None applies, since it gives no value."}}, "run_times": {"this_property": ["The learned potential PET-OMat, first guess at the structure, which DFT may not use (26 atoms): 11 s on 4 vCPUs (Intel Xeon).", "The learned potential PET-OMat, screening and relaxations of candidate slabs, 6 runs: from 3.3 min (at most 128 atoms, 1 face) to 9.0 min (at most 128 atoms, 12 faces) on 16 vCPUs, summing to 34 min.", "r²SCAN single point, 13 runs: from 16 s (104 atoms, 2 k-points, cell with vacuum) to 4.1 min (26 atoms, 720 k-points) on 16 vCPUs, summing to 20 min.", "r²SCAN single point, 2 runs (26 atoms): 25 s (60 k-points) and 33 s (50 k-points) on 4 vCPUs (AMD EPYC).", "r²SCAN single point, 4 runs (26 atoms): from 27 s (54 k-points) to 3.7 min (756 k-points) on 4 vCPUs, summing to 5.6 min.", "r²SCAN relaxation in a fixed cell, 5 runs (6 k-points, cell with vacuum): from 46 s (78 atoms, 6 steps) to 2.3 min (156 atoms, 9 steps) on 16 vCPUs (AMD EPYC), summing to 8.6 min.", "r²SCAN single point with band energies, 2 runs (bands at 14 k-points, cell with vacuum): 2.2 min (130 atoms, 9 k-points) and 2.9 min (156 atoms, 6 k-points) on 16 vCPUs (AMD EPYC).", "r²SCAN single point with band energies, 2 runs (26 atoms, bands at 1 k-point): 13 s (24 k-points) and 18 s (36 k-points) on 4 vCPUs (AMD EPYC).", "HSE06 single point with band energies (26 atoms, 24 k-points, bands at 5 k-points): 36 s on 16 vCPUs (AMD EPYC).", "HSE06 single point, 2 runs (cell with vacuum): 1.9 min (104 atoms, 2 k-points) and 2.1 min (78 atoms, 4 k-points) on 16 vCPUs (AMD EPYC).", "Together these used 20 vCPU-hours.", "These runs were for 6 cuts of its faces together."]}}